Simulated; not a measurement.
{"formula": "TiTa3Mo", "space_group": "Cm", "property": "Bader charges", "method": {"name": "r²SCAN, with Bader's analysis of the density", "program": "our DFT code", "known_error": "In our tests on over 100 crystals, our DFT code's and VASP's mean charges of an element differed by 0.01 e in the median, and by about 0.3 e at most, in perchlorates, where our DFT code's match a calculation with all the electrons."}, "notes": ["Sites are numbered by element in the order of the structure's list, and are given only where an element's atoms differ by 0.05 e or more.", "A Bader charge is not an oxidation state: in a salt it's usually smaller, and in an alloy it also counts how the atoms share the space.", "Our own script averages the atoms' charges, and gives any maximum of the density on a bond between two like atoms of a non-metal or metalloid to those atoms.", "Electrons between the atoms, as in an electride, count as an atom's unless the density has a maximum there.", "The values leave out spin–orbit coupling."], "structure": {"cell": {"a": 13.46, "b": 4.543, "c": 2.852, "beta": 97.88}, "sites": [["Ti", "2a", 0, 0, 0], ["Ta", "2a", 0.1939, 0, 0.7117], ["Ta", "2a", 0.4022, 0, 0.5301], ["Ta", "2a", 0.7955, 0, 0.1602], ["Mo", "2a", 0.5974, 0, 0.3554]], "relaxed_in": "r²SCAN", "starting_structure": "a calculated one from the Alexandria database"}, "values": {"mean_charges_e": {"Ti": 1.06, "Ta": -0.09, "Mo": -0.79}, "charges_of_unlike_sites_e": {"Ta1": 0.04, "Ta2": -0.23, "Ta3": -0.08}, "mean_basin_volumes_Å3": {"Ti": 11.2, "Ta": 18.5, "Mo": 19.6}}, "ground_state": {"method": "r²SCAN", "program": "our DFT code", "energy_above_hull_meV_per_atom": 60, "magnetic_order": "none"}, "run_times": {"this_property": ["Our DFT code, r²SCAN single point with Bader charges (5 atoms, 1,008 k-points): 53 s on 4 vCPUs (AMD EPYC)."]}}